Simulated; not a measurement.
{"formula": "CsLiAs", "space_group": "C2/m", "property": "orbital make-up of the electronic states", "method": {"name": "r²SCAN+rVV10, with Löwdin's projections of the states", "program": "our DFT code", "known_error": "In our tests on 61 crystals, our DFT code and VASP agreed within 0.05 eV on a centre and 1 point on a share nine times in ten, but another choice of orbitals often changes a share by 10 to 60% of itself, and typically moves a centre by 0.1 eV, or by 0.3 for an early metal's d and 0.7 for a metal's p."}, "notes": ["Our DFT code projects the states on free atoms' orbitals, made orthogonal by Löwdin's method, and our own script averages over energy, so counts and shares are approximate.", "A shell's centre is the mean energy of the middle 80% of its filled states, over all its element's atoms, and its marks are the means around their 10% and 90% points. Its count includes its share of the bonds, so a formally empty shell has one too.", "Energies are from the valence-band top, and states are counted down to −17 eV. A shell may have gaps between its marks, so its centre is a mean and needn't be a level. Weight in a distant band can pull a mark far out, and the centre too.", "The shares of the highest filled and the lowest empty state are means over any states that are degenerate with them. Those within 0.3 eV can differ, since a flatter band nearby can outweigh that state.", "The empty d shell of Cs isn't projected on, so the other atoms' shares take in part of that weight.", "These states are calculated without spin–orbit coupling, which would split Cs 5p."], "caution": "Some of these results are doubtful; see the notes after them.", "structure": {"cell": {"a": 6.01, "b": 7.533, "c": 7.729, "beta": 98.67}, "sites": [["Cs", "4i", 0.2242, 0, 0.3469], ["Li", "4g", 0, 0.2067, 0], ["As", "4i", 0.324, 0, 0.8808]], "relaxed_in": "r²SCAN+rVV10", "starting_structure": "a calculated one from the Alexandria database"}, "values": {"filled_shells": {"Cs 5p": {"electrons_per_atom": 5.9, "centre_eV": -10.06, "lower_mark_eV": -10.7, "upper_mark_eV": -9.4}, "As 4s": {"electrons_per_atom": 1.7, "centre_eV": -9.76, "lower_mark_eV": -11.5, "upper_mark_eV": -8.0}, "As 4p": {"electrons_per_atom": 4.4, "centre_eV": -1.68, "lower_mark_eV": -3.5, "upper_mark_eV": -0.4}}, "shares_within_0.3_eV_of_the_valence_band_top_percent": {"As 4p": 86, "the rest": 14}, "shares_within_0.3_eV_of_the_conduction_band_bottom_percent": {"As 4p": 27, "As 4s": 13, "the rest": 60}, "shares_of_the_highest_filled_state_percent": {"As 4p": 90, "the rest": 10}, "shares_of_the_lowest_empty_state_percent": {"As 4p": 20, "As 4s": 16, "the rest": 63}}, "ground_state": {"method": "r²SCAN+rVV10", "program": "our DFT code", "energy_above_hull_meV_per_atom": 59, "magnetic_order": "none"}, "notes_on_the_results": {"notes": ["The highest energy at which Cs 5p holds most of the states is −9.30 eV, and the next band begins 0.45 eV above that.", "The rest of the states lies in shells that aren't named, such as most elements' outer s, or in no orbital, as between the atoms. At the conduction-band bottom it is so large that the named shells are a poor description. Most metals' empty p shells aren't projected on, so their neighbours' counts and shares take in part of that weight.", "The remaining notes are on the crystal's structure and ground state.", "At its size, the gap in r²SCAN+rVV10 is typically 20 to 40% too narrow, by our tests, and can be under half the real one."]}, "run_times": {"this_property": ["Our DFT code, r²SCAN+rVV10 single point with density of states (6 atoms, 196 k-points, 1,152-point k-mesh for the density of states): 23 s on 16 vCPUs (Intel Xeon)."]}}